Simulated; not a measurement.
{"property": "core-level binding energies and their shifts (XPS)", "surface": "hydroxylated monoclinic HfO₂(-111), with 2.3 terminal OH and 2.3 bridging OH per nm²", "species": "B2H6 (diborane), adsorbed whole. 1 of its H is bonded to 1 Hf of the surface.", "structure_from": "r²SCAN+rVV10 in our DFT code relaxed it, after a search with a learned potential. It's the lowest structure found in which the adsorbate stays whole, but the search also met a lower product of a reaction. In that functional it lies at -0.56 eV from the clean slab and the free adsorbate.", "series": ["Core levels after adsorption of B2H6 on hydroxylated crystalline oxides, changing the oxide", "Core levels after adsorption of B2H6 on hydroxylated HfO₂, changing its form and face", "Core levels after adsorption of B2H6 on the metals, nitrides and oxides that meet in selective deposition, changing the surface", "Core levels after adsorption of B2H6 on monoclinic HfO₂(-111), changing how the surface is ended"], "slab": "The slab was cut from the bulk crystal, with 3 trilayers, of which the lowest is held. Water was split on it, at places that were sought with the learned potential PET-MAD and ranked in r²SCAN+rVV10. Its back has the same ending, which is held too. Here its cell has 18 H, 78 O, 36 Hf and 2 B in all, on 1.31 nm², which makes 0.76 of the added species per nm². A terminal OH can lean over to bridge two Hf at almost no change of energy, so an adsorbate can move it. On the like face of ZrO₂ every OH is bridging.", "definition": "A binding energy is the energy that takes one electron out of that atom's core shell, with the other electrons relaxed and the nuclei held, as in the main line of an X-ray photoelectron spectrum (XPS). It counts from the clean face's vacuum level, with the substrate's own lines held where they are on the clean face, as spectra are aligned in practice. A measured spectrum counts from the sample's Fermi level, and so lies several eV lower, so it's the distances between the lines here, the substrate's included, that compare with one. A shift is this line less the other, so that a positive one is a higher binding energy. Its initial-state part is the change in the depth of the shell's Kohn–Sham level without a hole, and its final-state part is the rest, which is negative where the hole is better screened. Satellites, multiplets and vibrations are left out.", "method": "Plane-wave PAW DFT in VASP 6.6.1, in r²SCAN, HSE06 and PBEsol, all on that one structure, with a cutoff of 450 eV, real-space projectors, Gaussian smearing of 0.05 eV, the Γ point, and the Coulomb kernel cut off across the vacuum. The PAW files are H, O, Hf_sv_GW and B. Each energy is the difference of two self-consistent total energies, with and without the hole (ΔSCF). The hole is spherical and has no spin, and the rest of the core is frozen. The runs have no spin. The electron leaves the slab. Our own classical correction turns the thin slab, with a hole in every cell, into a thick solid with one hole. It treats the hole as a charge in a layered dielectric (after Komsa and Pasquarello, Phys. Rev. Lett. 110, 095505, 2013), whose permittivity is the slab's own answer to a field in r²SCAN. With a hole the bands' fillings are held, with few or no empty bands, so VASP's warnings of too few bands and of their order are expected. The energy is minimised until a step gains under 3 meV, or for at most 16 steps (twice, if those still gain over 30), in PBEsol from the ground state's orbitals, and then in each other functional from the last one's. That aims at the state which grows out of the ground state, though where the hole pulls an empty level down, electrons can drift into it. Charges are Bader's, from critic2, and count the hole's own. They're only a rough guide to a shift, since a hole makes its atom's basin swell, and the border between two atoms of one element moves easily. So a species' gain of Bader electrons overstates what the hole draws from the slab, most of all where its atom is bonded to the surface. A bond here is a distance within about 0.4 Å of the sum of two covalent radii.", "scale": "The calculation gives only differences, so each functional is made to match one measured line of each element, which no shift depends on: B 1s at 199.98 eV in BCl3 gas (as given by Beach, 1985); Hf 4f7/2 at 14.2 eV from the Fermi level in hafnium (as given by the X-Ray Data Booklet), with HSE06 made to match r²SCAN on HfCl4 gas instead; O 1s at 539.9 eV in H2O gas (as given by Ozaki et al., 2016). ", "known_errors": "Our lab check was on OH, water and small molecules on oxides, half of them on TiO₂. r²SCAN missed 14 measured shifts between two lines of one element in one sample by 0.30 eV on average, or 11% of their mean size (HSE06 by 0.31 eV and PBEsol by 0.29 eV), and by 1.1 at most, and had the right sign in 14 of the 14 of 0.2 eV or more. It missed 4 distances between lines of unlike elements by 0.34 eV on average, or 0.16% (HSE06 by 0.26 eV and PBEsol by 0.53 eV), and by 0.5 at most. That met our own marks. It had no case like this one, with such a species on this sort of substrate, so these values' errors may be larger. A transition metal's own line in a compound is less sure: r²SCAN missed 6 measured shifts of Ti, Cr, Fe and Co between gases by 0.45 eV on average, or 18% (HSE06 by 0.30 eV). The scale of Hf is set in a metallic crystal, and carries over to other materials less well. On such scales r²SCAN's binding energies of gases were off from measurements by -0.1 to +0.1 eV for Sn, -1.2 to -0.3 eV for Ti, -1.1 to -0.3 eV for Cr, +0.3 to +0.4 eV for Fe and +0.2 to +0.9 eV for Co (at most 0.3%), and no other element was tested. A distance between such a line and another element's has that error too, and shifts between like compounds should be surer. On the molecules by which we chose the PAW files, r²SCAN's shifts differed on average from those of all-electron PySCF, whose whole core relaxes, by 0.10 eV for B (3%; 5 molecules; 0.12 eV in the final-state part alone), 0.04 eV for Hf (2%; 3 molecules; 0.25 eV in the final-state part alone) and 0.03 eV for O (2%; 8 molecules; 0.05 eV in the final-state part alone). In tests on a few insulators and semiconductors, a line moved by 0.03 eV on average and 0.16 at most with the holes twice as far apart, at the same coverage (21 holes, in PBEsol); by 0.03 eV on average and 0.10 at most with a thicker slab (9 holes, in PBEsol); by 0.01 eV on average and 0.08 at most with a finer k-mesh (15 holes, in PBEsol); by 0.03 eV on average and 0.13 at most with a cutoff of 600 eV and exact projectors (9 holes, in r²SCAN). Between our thin slabs of one compound, the distance of the substrate's own lines from each other varies by up to about 0.4 eV (0.7 in SrTiO₃). No shift of a surface species from a free molecule was checked against measurements, and such a one also has the error of the face's vacuum level. The lines are for this coverage, and include the field of the species in the other cells. In three PBEsol tests outside metals, a quarter of the coverage moved a line by 0.14 to 0.37 eV, or 14 to 27% of the species' change to the vacuum level. A line also depends on its structure: bonds 0.02 Å shorter moved one molecule's Hf 4f by 0.22 eV.", "substrate": {"about": "Its own lines are of a hole on one atom near the clean slab's middle, which is only 5 Å under its outermost atoms, moved by their initial-state shifts to the mean of that element's atoms there.", "binding_energy_eV": {"Hf 4f7/2": {"r²SCAN": 21.33, "HSE06": 21.31, "PBEsol": 20.97}, "O 1s": {"r²SCAN": 535.2, "HSE06": 535.2, "PBEsol": 535.35}}, "standard_deviation_of_those_atoms'_levels_in_r²SCAN_eV": {"Hf": 0.05, "O": 0.21}, "electronic_permittivity_in_the_slab's_middle_in_r²SCAN": 4.5, "change_of_the_vacuum_level_from_the_clean_face's_in_r²SCAN_eV": -0.09}, "lines": [{"line": "B 1s", "atom": "B1", "which_is": "B in B2H6, bonded to 4 H and B", "atoms_like_it_with_itself": 2, "bond_lengths_ang": {"H": [1.19, 1.19, 1.32, 1.33], "B": [1.73]}, "height_over_the_clean_face's_outermost_heavy_atom_ang": 1.7, "binding_energy_eV": {"r²SCAN": 195.57, "HSE06": 195.48, "PBEsol": 195.65}, "shifts": [{"from": "free B2H6's B bonded to 4 H and B", "eV": {"r²SCAN": -1.23, "HSE06": -1.16, "PBEsol": -1.36}, "initial-state_part_in_r²SCAN_eV": 0.14, "final-state_part_in_r²SCAN_eV": -1.37}], "in_r²SCAN": {"bader_charge_without_and_with_the_hole_e": [1.82, -0.07], "species'_gain_of_bader_electrons_with_the_hole": 0.17, "range_of_the_like_atoms'_initial-state_shifts_from_this_one_eV": [0.0, 0.33], "correction_for_the_hole's_images_already_included_eV": 2.77}}, {"line": "Hf 4f7/2", "atom": "Hf2", "which_is": "surface Hf bonded to 6 O and H", "atoms_like_it_with_itself": 1, "bond_lengths_ang": {"O": [2.0, 2.11, 2.12, 2.12, 2.17, 2.24], "H": [2.35]}, "height_over_the_clean_face's_outermost_heavy_atom_ang": -1.9, "binding_energy_eV": {"r²SCAN": 21.51, "HSE06": 21.5, "PBEsol": 21.14}, "shifts": [{"from": "the substrate's own line", "eV": {"r²SCAN": 0.18, "HSE06": 0.2, "PBEsol": 0.17}, "initial-state_part_in_r²SCAN_eV": 0.13, "final-state_part_in_r²SCAN_eV": 0.05}], "in_r²SCAN": {"bader_charge_without_and_with_the_hole_e": [2.62, 2.75], "correction_for_the_hole's_images_already_included_eV": 2.27}}], "agreement_of_the_functionals": {"shifts_whose_sign_they_agree_on": 2, "shifts_whose_sign_they_disagree_on": 0, "their_mean_span": "0.11 eV, or 16% of the shifts' mean size"}, "clean_face's_top_atoms'_binding_energies_in_r²SCAN_eV": ["Hf bonded to 7 O, 1.9 Å deep: 21.28", "Hf bonded to 7 O, 2.2 Å deep: 21.59", "Hf bonded to 6 O, 1.9 Å deep: 21.52"], "structure": {"about": "In Å, with z along the outward normal. The atoms with lines are numbered, and the rest of the species and the slab's nearest atoms follow.", "cell_ang": [[11.87, 0.0, 0.0], [-4.945, 11.033, 0.0], [0.0, 0.0, 24.0]], "atoms": ["B1 0.00 0.00 0.00", "Hf2 -2.10 -1.23 -3.54", "B -1.57 -0.58 -0.44", "H -2.54 -0.14 0.09", "H -0.84 0.38 -0.95", "H -1.68 -1.47 -1.24", "H 0.97 -0.45 -0.52", "H -0.73 -1.02 0.45", "H 0.05 0.84 0.84", "O -2.04 -1.43 -5.53", "H -4.11 0.52 -1.10", "O -0.08 -0.65 -3.41", "O -1.00 -3.04 -3.63", "O -3.34 -2.79 -2.83", "O -2.52 0.83 -2.97", "O -4.16 -0.77 -4.29", "O 0.09 1.97 -2.29", "H 1.52 -3.15 -1.13", "O 0.72 -3.11 -1.66", "H 0.61 2.72 -1.90", "O -4.89 0.58 -1.66", "O 2.94 0.91 -2.82", "Hf 1.00 -2.50 -3.59", "Hf -3.83 -0.64 -6.39", "Hf -5.12 -2.76 -3.88", "Hf -2.25 -4.64 -3.35", "Hf -1.59 2.72 -3.37", "Hf -4.61 1.17 -3.58"]}, "run_times": ["the ground state of a slab in VASP, in PBEsol and then r²SCAN and then HSE06, with its answer to a field (134 atoms): 4,495 s on 16 vCPUs (AMD EPYC).", "a core hole of a slab in VASP, in PBEsol and then r²SCAN and then HSE06, 2 runs (134 atoms): 1,737 to 2,051 s each on 16 vCPUs (AMD EPYC)."]}